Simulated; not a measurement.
{"formula": "Sr3Al2SbO9", "space_group": "P-3m1", "property": "plasma frequency and Fermi velocity", "method": {"name": "r²SCAN", "program": "The DFT code and BoltzTraP2 26.3.1", "known_error": "In our tests on 28 metals, its plasma frequencies missed the measured ones by 13% in the median and were mostly too high, most of all in the magnets Fe and FeSn, at 1.7 and 2.6 times the measured."}, "notes": ["BoltzTraP2 interpolated the bands from 204 irreducible k-points. The sums over the Fermi surface are at 300 K, without spin–orbit coupling. The plasma frequency is Drude's, unscreened. All electrons are taken to have one mean free path λ, which isn't calculated. Correlations that make electrons heavier are left out.", "These are the figures of the magnetic order that is given, and can change much with that order.", "The remaining notes are on the crystal's structure and ground state.", "r²SCAN can give a metal moments that are too large, or that the real one lacks, and can choose the wrong order."], "caution": "The crystal's structure or ground state is in some doubt; see the notes after the results.", "structure": {"cell": {"a": 5.449, "c": 6.714}, "sites": [["Sr", "1a", 0, 0, 0], ["Sr", "2d", "1/3", "2/3", 0.3251], ["Al", "2d", "1/3", "2/3", 0.84], ["Sb", "1b", 0, 0, 0.5], ["O", "3e", 0.5, 0, 0], ["O", "6i", 0.1693, 0.8307, 0.6702]], "relaxed_in": "r²SCAN", "starting_structure": "a calculated one from the Alexandria database"}, "values": {"plasma_frequency_eV": 1.47, "rms_fermi_velocity_1e5_m_per_s": 2.1, "resistivity_times_mean_free_path_1e-16_ohm_m2": 48.5, "lowest_plasma_frequency_eV": 0.39, "highest_plasma_frequency_eV": 1.78, "resistivity_times_mean_free_path_along_best_axis_1e-16_ohm_m2": 33.1, "resistivity_times_mean_free_path_along_worst_axis_1e-16_ohm_m2": 682}, "ground_state": {"method": "r²SCAN", "program": "dft", "energy_above_hull_meV_per_atom": 37, "magnetic_order": "antiferromagnetic", "kind_of_order_is_decided_in_this_method": false}, "notes_on_the_results": {"notes": ["The plasma frequency is 1.78 eV in the ab plane and 0.39 along c, with a root mean square of 1.47. On their own k-mesh, these sums have 0.22 states per eV and atom at the Fermi level.", "The resistivity times λ is 33.1 × 10⁻¹⁶ Ω m² in the ab plane and 682 along c, with a harmonic mean of 48.5.", "The remaining notes are on the crystal's structure and ground state.", "The magnetic order is undecided, since the lowest states are too close to rank with confidence.", "The ground state's Fermi level lies about 0.3 eV below a gap of about 3.6 eV, with 2 holes between them for every 30 atoms. The crystal's carriers and moments are those of holes in its anions' p bands. A functional without exact exchange spreads such holes too far, and so can a hybrid on the same symmetric structure. A real crystal would probably trap them, on single anions or in bonds between two, and not be a magnetic metal."]}, "run_times": {"this_property": ["r²SCAN single point with band energies, 5 runs (30 atoms, 243 k-points, spin-polarised): from 14 s (bands at 31 k-points) to 92 s (bands at 320 k-points) on 16 vCPUs (AMD EPYC), summing to 4.5 min.", "BoltzTraP2, band interpolation and Boltzmann transport, 3 runs (30 atoms): from 3 s (16 bands, 31 irreducible k-points) to 4 s (18 bands, 204 irreducible k-points) on 4 vCPUs (AMD EPYC), summing to 10 s.", "Together these used 73 vCPU-minutes."]}}